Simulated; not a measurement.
{"formula": "K3IrF6", "space_group": "P2_1/c", "property": "Bader charges", "method": {"name": "r²SCAN, with Bader's analysis of the density", "program": "our DFT code", "known_error": "In our tests on over 100 crystals, our DFT code's and VASP's mean charges of an element differed by 0.01 e in the median, and by about 0.3 e at most, in perchlorates, where our DFT code's match a calculation with all the electrons."}, "notes": ["A Bader charge is not an oxidation state: in a salt it's usually smaller, and in an alloy it also counts how the atoms share the space.", "Our own script averages the atoms' charges, and gives any maximum of the density on a bond between two like atoms of a non-metal or metalloid to those atoms.", "The values leave out spin–orbit coupling.", "The remaining notes are on the crystal's structure and ground state.", "In our tests on compounds of Rh, Ir, Pd, Pt or Au with oxygen or a halogen, the gap in r²SCAN was typically 30 to 50% narrower than HSE06's, which may itself be too wide.", "With spin–orbit coupling a gap in r²SCAN is usually too narrow, so it needn't be nearer the real one than the gap without."], "values": {"mean_charges_e": {"K": 0.9, "Ir": 1.7, "F": -0.73}, "mean_basin_volumes_Å3": {"K": 19.4, "Ir": 14.1, "F": 16.0}}, "structure": {"cell": {"a": 6.076, "b": 6.374, "c": 10.565, "beta": 124.47}, "sites": [["K", "2a", 0, 0, 0], ["K", "4e", 0.2692, 0.0597, 0.7503], ["Ir", "2d", 0.5, 0, 0.5], ["F", "4e", 0.1816, 0.0397, 0.2819], ["F", "4e", 0.277, 0.6759, 0.046], ["F", "4e", 0.3935, 0.2356, 0.0586]], "relaxed_in": "r²SCAN", "starting_structure": "a calculated one from the Alexandria database"}, "ground_state": {"method": "r²SCAN", "program": "our DFT code", "energy_above_hull_meV_per_atom": 13, "magnetic_order": "none"}, "notes_on_the_results": {"notes": ["The remaining notes are on the crystal's structure and ground state.", "The crystal lies 13 meV per atom above another structure of this formula, one built by analogy with a form of K₃IrCl₆, in space group P2_1/c too but with its atoms arranged differently."]}, "run_times": {"this_property": ["Our DFT code, r²SCAN single point with Bader charges (20 atoms, 120 k-points): 11 s on 16 vCPUs (AMD EPYC)."]}}